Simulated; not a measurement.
{"formula": "MgAu2F8", "space_group": "P2_1/c", "property": "point defect", "of": {"defect": "interstitial Au"}, "method": {"name": "r²SCAN supercell at one k-point, searched from several starting structures in PBEsol, corrected for its size, and set against HSE06's band edges", "program": "VASP 6.6.1, with our DFT code for the band edges and the permittivity, and pydefect 0.10.1 for the correction"}, "notes": ["Charges from +3 to −3 were calculated, in a supercell of 88 atoms whose images lie 11.1 Å apart. There, at one mean-value k-point, away from Γ, VASP relaxed 15 defect structures with PBEsol, and then, with r²SCAN, the best at each charge that the defect held. A relaxation stops, often at its first step in the second functional, once it is predicted to gain under 4 meV more in the first or 8 meV in the second, and that gain is counted. One that runs out of steps may have up to 50 meV left. The size correction (after Kumagai and Oba) uses a static permittivity of 3.8 to 4.9 by axis.", "The band edges are HSE06's, by our DFT code, 4.2 eV apart. Aligned by the mean electrostatic potential, HSE06's valence-band top lies 1.04 eV below r²SCAN's, and its conduction-band bottom 0.67 eV above r²SCAN's, whose gap is 2.47 eV with the supercell's settings. These values leave out spin–orbit coupling, which narrows the ground state's gap by 0.14 eV. Unless it is said below, a deep level stays put while those edges move, so its depth changes by that edge's shift.", "Each charge's spin was chosen at a k-point that splits degenerate levels, and in PBEsol unless another came close there, so a higher one may be the true one. Only its likeliest places were calculated, so a lower one may have been missed. Only the nearest neighbours are listed, so longer bonds may be left out.", "The remaining notes are on the crystal's structure and ground state.", "In our tests on compounds of Rh, Ir, Pd, Pt or Au with oxygen or a halogen, the gap in r²SCAN was typically 30 to 50% narrower than HSE06's, which may itself be too wide.", "With spin–orbit coupling a gap in r²SCAN is usually too narrow, so it needn't be nearer the real one than the gap without."], "caution": "Some of these results are doubtful; see the notes after them.", "values": {"stable_charges": null, "transition_levels": null, "formation_energy_with_fermi_level_at_valence_band_top_eV": null, "formation_energy_with_fermi_level_in_mid_gap_eV": null}, "structure": {"cell": {"a": 5.494, "b": 5.543, "c": 10.694, "beta": 109.55}, "sites": [["Mg", "2a", 0, 0, 0], ["Au", "4e", 0.3715, 0.206, 0.3363], ["F", "4e", 0.0739, 0.0986, 0.19], ["F", "4e", 0.1671, 0.2109, 0.4553], ["F", "4e", 0.3251, 0.6866, 0.521], ["F", "4e", 0.4287, 0.6974, 0.2788]], "relaxed_in": "r²SCAN", "starting_structure": "a measured one from the Crystallography Open Database"}, "ground_state": {"method": "r²SCAN", "program": "our DFT code", "energy_above_hull_meV_per_atom": 0, "magnetic_order": "none"}, "notes_on_the_results": {"notes": ["The defect's levels aren't settled, since at a charge of 0, −2 and −3 a run didn't finish or didn't settle.", "The study goes on without counting those runs of the defect, so none of the numbers below is settled. That leaves no calculated state at a charge of 0, −2 and −3, though one there may be stable. It may lie far lower, so any formation energy below may be far too high, and any charge beyond those that were calculated is a guess. As the Fermi level rises through the gap, the defect's charge goes from +2 to +1, then −1. (+2/+1) lies 0.32 eV above the valence-band top and 3.86 eV below the conduction-band bottom. (+1/−1) isn't settled: at a charge of 0, a state that holds its electron may be missing. Whatever that state's energy, the charges +1 and −1 cross 3.09 eV above the valence-band top and 1.09 eV below the conduction-band bottom, so the donor level is at least that deep. The charge of −1 may not be stable at all, since the state at a charge of 0 may lie lower.", "At a charge of +2, with one unpaired electron and 58% of the atoms' spin on one Au, it has 4 F at 2.14 to 2.28 Å. At a charge of +1, it has 6 F at 2.30 to 2.71 Å and 1 Au at 2.77 Å. At a charge of −1, with two unpaired electrons and 45% of the atoms' spin on two Au, it has 6 F at 2.35 to 2.73 Å and 1 Au at 2.69 Å.", "Formation energy, not settled: 1.97 eV with the Fermi level in mid-gap (−0.43 eV at the valence-band top and 1.89 eV at the conduction-band bottom), under the conditions of growth that favour the defect most, with a chemical potential, counted from the element at 0 K, of 0.00 eV for Au, in equilibrium with elemental Au. Under the conditions that favour it least, it costs 1.52 eV more. Where the energy is below zero, the defect would form until it had moved the Fermi level.", "At a charge of +2 the defect can capture an electron from the conduction-band bottom, which frees 3.86 eV. Its luminescence isn't settled, since its levels aren't, so these numbers are only for information. The atoms then move, by 8.3 amu^½ Å in mass-weighted distance, and give 0.95 eV to phonons, so the emission peaks at 2.91 eV. Of that relaxation, 0.28 eV is the correction for the cell's size, mostly for the ions' polarisation beyond it. The motion and its forces are only those within the cell. By the forces that set off that motion, the phonons' mean energy is 37 meV, and so the Huang–Rhys factor is 26. That makes the band 0.44 eV wide at half its height in the cold, and 0.56 eV at 300 K. The two states' parabolas cross 2.2 eV up, which is the classical barrier to capture without light. Any error in HSE06's gap passes into these energies.", "At a charge of +3, −2 and −3 at least one starting structure didn't settle, or rearranged the whole cell, and is left out. Where Au has a partly filled d or f shell, its levels are less sure, since r²SCAN misplaces such a shell. Not every starting structure settled in the search for a distortion that traps an electron at a charge of +1, so a lower state at a charge of 0 may have been missed.", "These further numbers aren't settled. At a charge of 0 the search for a trapped electron found one that is bound by 2.02 eV, but its level reached the gap's other edge, where this method can't follow it. The distortion that traps the electron costs 0.62 eV, so that its light would peak at 1.54 eV. With a calculated band mass of 1.9 free-electron masses, a hydrogen-like model would bind the electron at a charge of 0 by roughly 1.4 eV, though it doesn't hold for so tight an orbit.", "The remaining notes are on the crystal's structure and ground state.", "Learned potentials relaxed some other structures of this formula and put them higher, and DFT didn't calculate them, so one may still be lower."], "on_the_method": {"known_error": "This sort of defect wasn't checked systematically, but donors' levels deeper than 0.1 eV were 0.4 eV from measured ones on average, and anion vacancies' 0.6 eV; formation energies were 0.5 eV off for Schottky and Frenkel pairs, nearly all in halides, and a like calculation of neutral oxygen vacancies was 0.8 eV off."}}, "run_times": {"this_property": ["Our DFT code, r²SCAN single point (22 atoms, 36 k-points): 12 s on 4 vCPUs (AMD EPYC).", "Our DFT code, HSE06 single point with band energies (22 atoms, 36 k-points, bands at 4 k-points): 2.1 min on 16 vCPUs (AMD EPYC).", "Our DFT code, r²SCAN single point with band energies (22 atoms, 72 k-points, bands at 4 k-points): 19 s on 4 vCPUs (AMD EPYC).", "Our DFT code, r²SCAN DFPT Γ-point phonons, permittivity and Born charges with their ground state (22 atoms, 48 k-points, further k-points of its own for the field's response): 86 s on 16 vCPUs (AMD EPYC).", "pydefect, finite-size charge corrections, 25 runs: 2 to 4 s each on 4 vCPUs, summing to 59 s.", "Its runs, timed or not, include those on the perfect crystal, and any on an element, but not those behind its hull of competing phases."]}}